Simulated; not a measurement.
{"formula": "CsAl(SeO4)2", "space_group": "P-3", "property": "relaxed structure and formation energy", "method": {"name": "r²SCAN", "program": "dft", "known_error": "On oxides and halides in our tests, it missed measured formation enthalpies by 0.07 eV per atom and volumes by 1% on average. Its competing phases and elements may have used any of our builds. Put on one zero, their energies agreed within 0.13 meV per atom in nine of ten, but about one magnetic run in fifty ended in another state."}, "notes": ["A learned potential took the relaxation's first steps, and DFT finished it. No distortion of lower symmetry was looked for, except any that an order of spins or orbitals brings, so the crystal may be unstable against one.", "The hull is built from a list of measured and predicted phases of these elements, in the same method. Most of those were relaxed by a learned potential and then loosely by DFT, which in a few left the potential's cell as it was.", "A label such as O1 counts that element's sites, in the structure's order.", "The formation energy is relative to bcc Cs, fcc Al, trigonal Se and O₂ molecules.", "Our list of phases has no other structure of this formula, so none was compared.", "The gap in r²SCAN is typically 20 to 30% too narrow, by our tests."], "structure": {"cell": {"a": 4.942, "c": 9.059}, "sites": [["Cs", "1a", 0, 0, 0], ["Al", "1b", 0, 0, 0.5], ["Se", "2d", "1/3", "2/3", 0.3186], ["O", "2d", "1/3", "2/3", 0.14], ["O", "6g", 0.0435, 0.3285, 0.3763]], "relaxed_in": "r²SCAN", "before_relaxation": {"source": "a calculated one, made by putting other elements into a structure from the Materials Project or the Crystallography Open Database and relaxing it with the learned potential PET-OMat", "space_group": "P-3", "cell": {"a": 5.026, "c": 9.178}, "sites": [["Cs", "1a", 0, 0, 0], ["Al", "1b", 0, 0, 0.5], ["Se", "2d", "1/3", "2/3", 0.3187], ["O", "2d", "1/3", "2/3", 0.1394], ["O", "6g", 0.0451, 0.3255, 0.3756]]}}, "values": {"formation_energy_eV_per_atom": -1.51, "energy_above_hull_meV_per_atom": 0, "cohesive_energy_eV_per_atom": 4.18, "band_gap_eV": 4.57, "gap_is_direct": false, "least_direct_gap_eV": 4.68, "density_g_per_cm3": 3.86, "volume_Å3_per_atom": 15.97, "magnetic_order": "none", "dimensions_of_bonding": 3, "is_polar": false, "nearest_neighbours_Å": {"Se–O": 1.62, "Al–O": 1.89, "Cs–O": 3.12}, "neighbours": {"Cs": "6 O at 3.12 Å [6 more O at 3.74 Å]", "Al": "6 O at 1.89 Å [AlO₆ octahedron]", "Se": "4 O (1 at 1.62 and 3 at 1.65 Å) [SeO₄ tetrahedron]", "O1": "1 Se at 1.62 Å and 3 Cs at 3.12 Å", "O2": "1 Se at 1.65 Å and 1 Al at 1.89 Å (Se–O–Al 136°)"}, "lowest_mixture_of_other_formulas": [{"formula": "Al2(SeO4)3", "space_group": "R-3", "share_of_atoms": 0.708, "formation_energy_eV_per_atom": -1.421, "structure_is_from": "the Materials Project"}, {"formula": "Cs2SeO4", "space_group": "Pnma", "share_of_atoms": 0.292, "formation_energy_eV_per_atom": -1.561, "structure_is_from": "the Materials Project"}], "energy_above_that_mixture_meV_per_atom": -48}, "notes_on_the_results": {"notes": ["Through its 6 O, Al shares corners with 6 Se. Through its 4 O, Se shares corners with 3 Al. That count leaves out Cs.", "The relaxed crystal is itself among the listed phases, one from Alexandria.", "No moments survive from a start with parallel spins.", "The band gap is indirect, from A to Γ. The least direct gap lies at Γ."]}, "run_times": {"relaxation_and_ground_state": ["r²SCAN single point, 2 runs (12 atoms): 7 s (75 k-points, spin-polarised) and 8 s (243 k-points) on 4 vCPUs (AMD EPYC 9R45).", "r²SCAN relaxation (12 atoms, 75 k-points, 5 steps): 8 s on 4 vCPUs (Intel Xeon 6975P-C).", "r²SCAN single point with band energies, 2 runs (12 atoms, 75 k-points): 6 s (bands at 21 k-points) and 10 s (bands at 71 k-points) on 4 vCPUs.", "Together these used 2.6 vCPU-minutes."]}}